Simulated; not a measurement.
{"material": "amorphous SiO₂/largely crystalline HfO₂ with an oxide layer of 50% Ca and 50% Mg", "family": "dipole layers between amorphous silica and largely crystalline hafnia", "design": {"dopant": "Mg", "codopant": "Ca", "share": 50}, "added_cations_1e14_per_cm2": {"Ca": 3.63, "Mg": 3.63}, "method": "Learned potentials made this structure. NEP89 quenched the two films, and PET-MAD relaxed them, and then, with every mass set to 25 u, melted the middle of the stack at 5000 K, held it at 3200 K for 4.5 ps, cooled it to 1400 K in 9 ps and then to 100 K, and relaxed it. r²SCAN at 500 eV (PAW, Γ point, dipole correction) then relaxed it for up to 12 steps, towards 0.12 eV/Å. Atoms tagged 0 stayed where the potentials put them, and those tagged 2 moved as one body. The undoped stacks' and crystalline oxides' values were calculated beforehand in the DFT code, with the same PAW files. A threshold shift is the vacuum step of a blank, which is the same stack with a layer of HfO₂, less this stack's.", "check_against_measurements": "This method missed its check: for six elements, differences between mean shifts were 0.32 V off, where 0.25 was allowed and predicting no change gives 0.44. That supports a large change's direction, and not its size. The other quantities are unchecked. No measured shift was compared for Ca.", "limits": "There is no silicon channel, gate metal or fixed charge, and the layer was put at the interface by hand. The potentials have no explicit long-range electrostatics. PET-MAD's energies favour large dipoles more than r²SCAN's do, so it probably exaggerates differences between layers. The slab's free faces can set its gap. The melt's height is fixed by an assumed volume for each oxide, which the added thickness mostly repeats.", "note": "This is one small glass. Its step scatters from glass to glass by 0.6 to 1.2 V, depending on the layer, so only the mean of many is a prediction. A state's shares are as the DFT code divides it among the atoms, and another division would give other shares.", "zero_of_the_shifts": "The blank only adds HfO₂ to HfO₂, which should shift nothing, yet its vacuum step lies 0.26 ± 0.05 V from that of the stack with no layer, for an unknown cause. So the zero of these shifts is unsure by about that much, and those from the blank were mostly more negative than the measured ones.", "threshold_shift_of_all_cells_V": {"mean": -0.598, "standard_error": 0.076, "cells": 128, "mean_from_the_stack_with_no_layer": -0.333}, "r2SCAN": {"vacuum_step_hafnia_less_silica_eV": -2.439, "slab_gap_eV": 3.139, "highest_filled_state_shares": {"Si": 0.02, "O": 0.96, "Hf": 0.0, "Ca": 0.01, "Mg": 0.02}, "lowest_empty_state_shares": {"Si": 0.0, "O": 0.39, "Hf": 0.61, "Ca": 0.0, "Mg": 0.0}, "threshold_shift_V": 0.838, "largest_force_left_eV_per_angstrom": 0.102, "dopants": {"Ca": {"effective_coordination_number": 5.01, "oxygen_bond_angstrom": 2.368, "share_of_its_oxygens_on_Si": 0.65, "share_of_its_oxygens_on_Hf": 0.5}, "Mg": {"effective_coordination_number": 3.7, "oxygen_bond_angstrom": 1.998, "share_of_its_oxygens_on_Si": 0.8, "share_of_its_oxygens_on_Hf": 0.27}}, "Si_O_Si_bridges": 40, "oxygens_on_one_Si": 16, "O_O_bonds": 0}, "structure_from_the_learned_potentials": {"cell_angstrom": [10.5, 10.5, 28.0], "elements": "Si Si Si Si O Si O O O O O O O O Si O Si O O O O Si Si O Si O Si Si O Si O Si O O Si O O Si Si O Si O O O Si O Si O O O O O O O O Si O O O Si O O O O O O Si O O O Si O O O O Hf Hf Hf O O Hf O Hf O Hf O O Hf O O Hf Hf O O Hf Hf O O Hf Hf O O O O Hf O O Hf O Hf O O Hf O O O O O O O Hf O O O O Hf Hf O O O O O Hf Hf O O O O O O O O Hf Hf Ca O Mg Mg O O Ca O Mg Ca O Mg O O Ca O", "tags": "1011010101001010100110011001000000101001000111001101111100101101010111101222222221111221111221211111112211122121212122121112112122111222121222221111111111111111", "positions_angstrom": [[6.154, 2.628, 15.261], [0.029, 0.477, 6.113], [5.515, 1.107, 10.924], [1.432, 1.03, 9.776], [0.359, 4.674, 5.474], [9.652, 2.684, 10.866], [9.82, 3.483, 7.496], [9.145, 1.284, 11.454], [0.684, 6.24, 7.683], [6.836, 0.242, 11.616], [0.181, 1.954, 5.461], [3.672, 9.9, 7.765], [10.0, 7.496, 10.102], [10.15, 7.222, 5.484], [4.862, 3.721, 9.413], [7.643, 7.976, 5.562], [10.305, 6.167, 9.11], [6.54, 6.491, 7.36], [8.519, 3.264, 5.193], [5.022, 10.486, 9.881], [1.218, 8.132, 12.034], [5.299, 6.483, 8.372], [2.772, 0.63, 7.163], [4.711, 1.369, 12.31], [8.387, 10.41, 11.137], [7.267, 3.893, 7.415], [9.726, 9.904, 8.634], [5.102, 6.822, 13.002], [4.418, 3.445, 7.864], [9.18, 8.419, 5.989], [9.658, 9.838, 5.313], [4.358, 3.107, 6.294], [4.987, 6.878, 5.282], [2.139, 1.494, 8.392], [0.81, 3.476, 13.342], [1.559, 10.446, 6.321], [3.189, 9.492, 12.968], [0.732, 6.16, 6.053], [6.57, 6.749, 5.772], [5.183, 7.979, 9.006], [3.713, 6.039, 5.944], [9.44, 8.628, 7.608], [3.912, 6.239, 7.548], [5.8, 2.486, 10.074], [4.219, 9.279, 9.183], [3.73, 7.154, 12.14], [8.556, 4.02, 8.37], [9.779, 0.637, 7.557], [7.486, 3.597, 15.053], [9.551, 6.971, 12.931], [2.232, 6.563, 5.552], [0.574, 2.41, 10.121], [5.546, 5.227, 9.384], [9.171, 9.234, 11.914], [8.556, 3.254, 9.813], [10.115, 7.875, 11.705], [7.074, 5.351, 5.122], [8.817, 5.601, 8.693], [9.968, 3.57, 12.189], [9.993, 3.36, 5.884], [0.556, 5.183, 10.058], [2.42, 0.811, 10.941], [3.708, 4.437, 5.596], [0.539, 10.159, 9.535], [3.584, 1.677, 6.205], [2.016, 4.293, 12.624], [7.146, 3.866, 5.79], [3.661, 3.789, 10.444], [3.044, 8.772, 10.187], [8.401, 10.071, 9.556], [2.795, 8.473, 11.753], [5.812, 2.971, 5.56], [5.989, 0.329, 17.33], [0.745, 6.605, 22.825], [7.748, 6.604, 22.818], [4.248, 10.486, 21.348], [5.997, 2.65, 22.448], [7.748, 10.488, 21.349], [5.998, 4.121, 21.055], [9.5, 6.649, 20.862], [9.497, 2.65, 22.455], [1.376, 2.001, 13.613], [4.368, 9.537, 17.581], [7.967, 2.858, 18.486], [0.526, 9.411, 17.351], [5.999, 6.648, 20.862], [9.498, 4.121, 21.064], [4.111, 3.873, 16.98], [4.473, 8.86, 15.722], [4.281, 5.375, 19.232], [6.088, 7.519, 15.488], [7.748, 5.235, 21.345], [7.744, 3.798, 22.875], [0.687, 2.63, 18.509], [0.748, 5.237, 21.351], [7.632, 4.694, 16.777], [4.733, 3.419, 14.988], [7.799, 6.274, 15.394], [9.535, 1.605, 18.806], [2.454, 1.517, 18.6], [4.536, 6.494, 14.536], [7.668, 8.954, 15.409], [2.494, 1.401, 20.866], [2.496, 9.374, 21.064], [7.774, 9.748, 17.23], [0.701, 0.157, 19.21], [2.671, 2.562, 16.83], [0.746, 10.488, 21.351], [5.999, 1.398, 20.865], [5.786, 6.674, 18.783], [2.494, 6.652, 20.867], [9.5, 0.396, 17.114], [4.248, 5.236, 21.346], [5.794, 5.661, 16.996], [4.249, 6.602, 22.821], [3.986, 7.845, 18.594], [9.497, 9.372, 21.059], [4.248, 3.795, 22.874], [4.225, 0.262, 19.243], [5.998, 9.37, 21.058], [6.13, 1.766, 18.735], [7.75, 0.278, 19.211], [7.678, 5.827, 19.036], [0.747, 1.355, 22.826], [0.065, 4.236, 14.557], [9.671, 6.576, 18.703], [2.497, 2.65, 22.451], [2.448, 10.281, 17.306], [7.746, 9.046, 22.876], [0.744, 9.048, 22.876], [0.772, 5.403, 19.278], [2.691, 5.359, 17.023], [2.489, 6.399, 18.728], [2.496, 7.9, 22.452], [4.248, 9.045, 22.875], [0.748, 3.798, 22.878], [9.122, 8.382, 17.938], [7.748, 1.355, 22.825], [4.29, 2.735, 18.728], [4.247, 1.353, 22.82], [2.498, 4.122, 21.062], [9.497, 1.401, 20.868], [5.998, 7.898, 22.448], [9.496, 7.899, 22.448], [4.258, 3.878, 12.711], [6.294, 1.176, 14.698], [1.832, 4.067, 10.689], [5.785, 10.272, 13.46], [9.502, 5.246, 17.229], [6.084, 2.954, 16.938], [2.608, 7.955, 14.664], [0.473, 8.518, 15.586], [2.711, 0.901, 12.766], [0.834, 3.966, 16.606], [6.307, 8.245, 17.59], [9.241, 7.805, 14.758], [5.991, 8.171, 13.417], [5.923, 5.539, 12.534], [8.485, 4.997, 13.411], [1.024, 7.73, 18.332]]}, "structure_after_r2SCAN": {"cell_angstrom": [10.5, 10.5, 28.0], "elements": "Si Si Si Si O Si O O O O O O O O Si O Si O O O O Si Si O Si O Si Si O Si O Si O O Si O O Si Si O Si O O O Si O Si O O O O O O O O Si O O O Si O O O O O O Si O O O Si O O O O Hf Hf Hf O O Hf O Hf O Hf O O Hf O O Hf Hf O O Hf Hf O O Hf Hf O O O O Hf O O Hf O Hf O O Hf O O O O O O O Hf O O O O Hf Hf O O O O O Hf Hf O O O O O O O O Hf Hf Ca O Mg Mg O O Ca O Mg Ca O Mg O O Ca O", "tags": "1011010101001010100110011001000000101001000111001101111100101101010111101222222221111221111221211111112211122121212122121112112122111222121222221111111111111111", "positions_angstrom": [[6.123, 2.545, 15.1], [0.029, 0.477, 6.113], [5.488, 1.119, 10.904], [1.418, 1.03, 9.764], [0.359, 4.674, 5.474], [9.619, 2.644, 10.828], [9.82, 3.483, 7.496], [9.121, 1.255, 11.435], [0.684, 6.24, 7.683], [6.805, 0.232, 11.585], [0.181, 1.954, 5.461], [3.672, 9.9, 7.765], [10.005, 7.545, 10.026], [10.15, 7.222, 5.484], [4.849, 3.739, 9.401], [7.643, 7.976, 5.562], [10.307, 6.175, 9.09], [6.54, 6.491, 7.36], [8.519, 3.264, 5.193], [4.993, 10.49, 9.878], [1.216, 8.114, 11.998], [5.299, 6.483, 8.372], [2.772, 0.63, 7.163], [4.672, 1.372, 12.281], [8.355, 10.387, 11.121], [7.267, 3.893, 7.415], [9.726, 9.904, 8.634], [5.109, 6.768, 12.808], [4.418, 3.445, 7.864], [9.18, 8.419, 5.989], [9.658, 9.838, 5.313], [4.358, 3.107, 6.294], [4.987, 6.878, 5.282], [2.139, 1.494, 8.392], [0.727, 3.405, 13.31], [1.559, 10.446, 6.321], [3.226, 9.461, 12.886], [0.732, 6.16, 6.053], [6.57, 6.749, 5.772], [5.185, 7.978, 9.021], [3.713, 6.039, 5.944], [9.44, 8.628, 7.608], [3.912, 6.239, 7.548], [5.782, 2.505, 10.076], [4.22, 9.277, 9.161], [3.718, 7.123, 11.988], [8.556, 4.02, 8.37], [9.779, 0.637, 7.557], [7.427, 3.529, 14.832], [9.532, 6.906, 12.789], [2.232, 6.563, 5.552], [0.535, 2.401, 10.074], [5.552, 5.23, 9.38], [9.162, 9.218, 11.892], [8.521, 3.237, 9.801], [10.113, 7.871, 11.629], [7.074, 5.351, 5.122], [8.817, 5.601, 8.693], [9.929, 3.533, 12.142], [9.993, 3.36, 5.884], [0.53, 5.226, 10.095], [2.394, 0.842, 10.944], [3.708, 4.437, 5.596], [0.529, 10.16, 9.543], [3.584, 1.677, 6.205], [1.978, 4.174, 12.608], [7.146, 3.866, 5.79], [3.63, 3.817, 10.408], [2.997, 8.795, 10.113], [8.387, 10.07, 9.539], [2.785, 8.463, 11.667], [5.812, 2.971, 5.56], [5.958, 0.242, 17.146], [0.723, 6.513, 22.618], [7.726, 6.513, 22.611], [4.226, 10.394, 21.14], [5.975, 2.558, 22.241], [7.725, 10.396, 21.142], [5.975, 4.029, 20.848], [9.478, 6.558, 20.655], [9.474, 2.558, 22.247], [1.228, 1.914, 13.623], [4.352, 9.449, 17.397], [7.952, 2.737, 18.332], [0.506, 9.34, 17.128], [5.977, 6.557, 20.655], [9.476, 4.029, 20.857], [4.099, 3.817, 16.828], [4.411, 8.721, 15.559], [4.258, 5.275, 19.013], [6.055, 7.437, 15.304], [7.726, 5.144, 21.138], [7.721, 3.706, 22.668], [0.666, 2.528, 18.352], [0.726, 5.146, 21.143], [7.616, 4.644, 16.528], [4.696, 3.331, 14.85], [7.772, 6.201, 15.186], [9.517, 1.494, 18.602], [2.438, 1.426, 18.399], [4.54, 6.375, 14.327], [7.64, 8.864, 15.226], [2.472, 1.309, 20.658], [2.474, 9.282, 20.857], [7.753, 9.666, 17.028], [0.674, 0.048, 19.01], [2.642, 2.522, 16.677], [0.723, 10.396, 21.144], [5.977, 1.306, 20.658], [5.766, 6.586, 18.575], [2.472, 6.56, 20.66], [9.48, 0.306, 16.901], [4.225, 5.145, 21.139], [5.767, 5.593, 16.785], [4.227, 6.511, 22.614], [3.974, 7.765, 18.427], [9.474, 9.28, 20.852], [4.226, 3.704, 22.666], [4.197, 0.166, 19.055], [5.976, 9.278, 20.851], [6.117, 1.672, 18.541], [7.735, 0.165, 19.016], [7.656, 5.751, 18.842], [0.725, 1.264, 22.618], [-0.019, 4.213, 14.488], [9.65, 6.505, 18.501], [2.475, 2.558, 22.244], [2.435, 10.212, 17.11], [7.724, 8.955, 22.668], [0.722, 8.956, 22.669], [0.759, 5.325, 19.067], [2.685, 5.321, 16.815], [2.467, 6.338, 18.525], [2.474, 7.808, 22.245], [4.226, 8.953, 22.668], [0.726, 3.706, 22.671], [9.107, 8.301, 17.724], [7.726, 1.263, 22.617], [4.282, 2.638, 18.545], [4.224, 1.262, 22.613], [2.475, 4.031, 20.855], [9.475, 1.309, 20.661], [5.976, 7.807, 22.241], [9.474, 7.807, 22.241], [4.232, 3.878, 12.63], [6.25, 1.073, 14.589], [1.791, 4.046, 10.655], [5.649, 10.207, 13.334], [9.468, 5.19, 17.04], [6.084, 2.895, 16.771], [2.576, 7.793, 14.484], [0.465, 8.432, 15.387], [2.636, 0.881, 12.775], [0.81, 3.922, 16.489], [6.288, 8.169, 17.41], [9.22, 7.747, 14.58], [5.965, 8.117, 13.256], [5.957, 5.504, 12.342], [8.371, 4.976, 13.167], [1.008, 7.646, 18.092]]}, "run_times": ["melt and quench of 2 cells with the learned potential PET-MAD, 64 runs (160 atoms): 2,110 to 10,808 s each on 4 vCPUs (AMD EPYC, Intel Xeon).", "r²SCAN relaxation, 128 runs (160 atoms): 82 to 822 s each on 16 vCPUs (AMD EPYC, Intel Xeon).", "HSE06 single point, 4 runs (160 atoms): 378 to 899 s each on 16 vCPUs (AMD EPYC, Intel Xeon)."]}